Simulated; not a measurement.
{"formula": "Ag7PS6", "space_group": "P2_13", "property": "point defect", "of": {"defect": "Li on Ag's site", "site": ["Ag", "12b", 0.0265, 0.762, 0.7608]}, "method": {"name": "r²SCAN supercell at one k-point, searched from several starting structures in PBEsol, corrected for its size, and set against HSE06's band edges", "program": "VASP 6.6.1, with our DFT code for the band edges and the permittivity, and pydefect 0.10.1 for the correction"}, "notes": ["Charges from +2 to −2 were calculated, in a supercell of 56 atoms whose images lie 10.4 Å apart. There, at one mean-value k-point, away from Γ, VASP relaxed 17 defect structures with PBEsol, and then, with r²SCAN, the best at each charge that the defect held. A relaxation stops, often at its first step in the second functional, once it is predicted to gain under 4 meV more in the first or 8 meV in the second, and that gain is counted. One that runs out of steps may have up to 50 meV left. The size correction (after Kumagai and Oba) uses a static permittivity of 15.8. Of three sites it is on the one that is lowest at a charge of 0, by 0.06 and 0.28 eV in PBEsol. Its other charges were started only there, and on another site its levels may differ.", "An electron that might trap itself beside it wasn't sought. Only the nearest neighbours are listed, so longer bonds may be left out.", "The remaining notes are on the crystal's structure and ground state.", "r²SCAN puts Cu's and Ag's filled d levels too high, so such a compound's gap is typically 0.6 to 1.1 eV too narrow, and can close."], "caution": "Some of these results are doubtful; see the notes after them.", "values": {"stable_charges": null, "transition_levels": null, "formation_energy_with_fermi_level_at_valence_band_top_eV": null, "formation_energy_with_fermi_level_in_mid_gap_eV": null}, "structure": {"cell": {"a": 10.433}, "sites": [["Ag", "4a", 0.0983, 0.0983, 0.0983], ["Ag", "12b", 0.016, 0.3499, 0.3226], ["Ag", "12b", 0.0265, 0.762, 0.7608], ["P", "4a", 0.4982, 0.4982, 0.4982], ["S", "4a", 0.2317, 0.2317, 0.2317], ["S", "4a", 0.6132, 0.6132, 0.6132], ["S", "4a", 0.9655, 0.9655, 0.9655], ["S", "12b", 0.1065, 0.6219, 0.1153]], "relaxed_in": "r²SCAN", "starting_structure": "a calculated one from the Materials Project"}, "ground_state": {"method": "r²SCAN", "program": "our DFT code", "energy_above_hull_meV_per_atom": 0, "magnetic_order": "none"}, "notes_on_the_results": {"notes": ["The band edges are HSE06's, by our DFT code, 2.0 eV apart. Aligned by the mean electrostatic potential, HSE06's valence-band top lies 0.50 eV below r²SCAN's, and its conduction-band bottom 0.15 eV above r²SCAN's, whose gap is 1.32 eV with the supercell's settings. Unless it is said below, a deep level stays put while those edges move, so its depth changes by that edge's shift.", "The defect's levels aren't settled, since at a charge of −2 the whole cell rearranged. Started from the same rearrangement, the perfect supercell gains nothing that matters in PBEsol, so the rearrangement is the defect's own, and reaches too far for this cell.", "The study goes on without counting those runs of the defect, so none of the numbers below is settled. That leaves no calculated state at a charge of −2, though one there may be stable. It may lie far lower, so any formation energy below may be far too high, and any charge beyond those that were calculated is a guess. The states that are counted give no level in the gap.", "At a charge of 0, it has 4 S at 2.51 to 2.56 Å and 1 Ag at 2.84 Å, where Ag had 3 S at 2.51 to 2.57 Å and 2 Ag at 2.95 to 2.99 Å (of which 1 Ag is now 3.44 Å away), and lies 0.5 Å off the site.", "Formation energy, not settled: 0.02 eV with the Fermi level in mid-gap (0.02 eV at the valence-band top and 0.02 eV at the conduction-band bottom), under the conditions of growth that favour the defect most, with chemical potentials, counted from the elements at 0 K, of −2.11 eV for Li and 0.00 eV for Ag, in equilibrium with solid Ag₂S from the Materials Project and solid Li₂AgPS₄ (structure by analogy).", "At a charge of −2 at least one starting structure didn't settle, or rearranged the whole cell, and is left out.", "These further numbers aren't settled. A state at a charge of −2 isn't counted, since the whole cell rearranged. If it is counted, then by r²SCAN's own states, at 0 and −2, the uncounted state at a charge of −2 misses being stable by 0.15 eV."], "on_the_method": {"known_error": "This sort of defect wasn't checked systematically, but donors' levels deeper than 0.1 eV were 0.4 eV from measured ones on average, and anion vacancies' 0.6 eV; formation energies were 0.5 eV off for Schottky and Frenkel pairs, nearly all in halides, and a like calculation of neutral oxygen vacancies was 0.8 eV off."}}, "run_times": {"this_property": ["Our DFT code, r²SCAN single point (56 atoms, 3×3×3 k-mesh): 22 s on 16 vCPUs (AMD EPYC).", "Our DFT code, HSE06 single point with band energies (56 atoms, 4 k-points, bands at 2 k-points): 5.5 min on 32 vCPUs (AMD EPYC).", "Our DFT code, r²SCAN single point with band energies (56 atoms, 3×3×3 k-mesh, bands at 4 k-points): 27 s on 16 vCPUs (AMD EPYC).", "Our DFT code, r²SCAN DFPT Γ-point phonons, permittivity and Born charges with their ground state (56 atoms, 3×3×3 k-mesh, further k-points of its own for the field's response): 13 min on 16 vCPUs (AMD EPYC).", "Our DFT code, r²SCAN DFPT Γ-point phonons with their ground state (56 atoms, 5×5×5 k-mesh): 32 min on 16 vCPUs (AMD EPYC).", "pydefect, finite-size charge corrections, 13 runs: 2 to 3 s each on 4 vCPUs (AMD EPYC), summing to 27 s.", "Its runs, timed or not, include those on the perfect crystal, and any on an element, but not those behind its hull of competing phases."]}}